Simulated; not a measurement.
{"formula": "LiMg(SO4)F", "space_group": "P-1", "property": "spin–orbit splittings at the band edges", "method": {"name": "r²SCAN with spin–orbit coupling", "program": "dft", "known_error": "In our tests on 11 semiconductors with no atom heavier than tellurium, r²SCAN's split-off energies were typically 5% under the measured ones (in Carrier and Wei, arXiv:cond-mat/0403409), while its gaps are usually too narrow, and its spin splittings have had only one test against measurement (Sakano et al., arXiv:1205.3005)."}, "notes": ["The bands, and so the gap, were made self-consistent with spin–orbit coupling, with no atom moved.", "The crystal has an inversion, which with time reversal keeps every level twofold, so no band's spins are split.", "Coordinates of k are in the reciprocal axes of the conventional cell.", "The remaining notes are on the crystal's structure and ground state.", "The gap in r²SCAN is typically 20 to 30% too narrow, by our tests."], "structure": {"cell": {"a": 5.154, "b": 5.394, "c": 7.111, "alpha": 106.81, "beta": 107.69, "gamma": 97.52}, "sites": [["Li", "2i", 0.2632, 0.6335, 0.2786], ["Mg", "1a", 0, 0, 0], ["Mg", "1b", 0, 0, 0.5], ["S", "2i", 0.3285, 0.635, 0.749], ["O", "2i", 0.114, 0.6542, 0.8489], ["O", "2i", 0.2697, 0.7658, 0.5891], ["O", "2i", 0.3215, 0.3514, 0.6455], ["O", "2i", 0.3889, 0.2435, 0.0918], ["F", "2i", 0.1088, 0.9165, 0.2555]], "relaxed_in": "r²SCAN", "starting_structure": "a calculated one from the Alexandria database"}, "values": {"r²SCAN_gap_without_the_coupling_eV": 7.03, "r²SCAN_gap_with_the_coupling_eV": 7.03, "valence_top_at": "near k = (0.29, 0.17, −0.17)", "conduction_bottom_at": "Γ", "valence_spin_splitting_meV": 0, "valence_spin_splitting_coefficient_α_eV_Å": 0, "conduction_spin_splitting_meV": 0, "conduction_spin_splitting_coefficient_α_eV_Å": 0}, "ground_state": {"method": "r²SCAN", "program": "dft", "energy_above_hull_meV_per_atom": 2, "magnetic_order": "none"}, "notes_on_the_results": {"notes": ["Without the coupling, neither edge is a threefold level that lies clear of the other bands, so no split-off energy is given."]}, "run_times": {"this_property": ["r²SCAN+SOC single point with band energies (16 atoms, 60 k-points, with a search for the band edges over many further k-points): 8 s on 16 vCPUs (AMD EPYC)."]}}